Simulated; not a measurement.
{"formula": "Ba2Ge2Te5", "space_group": "Pna2_1", "property": "point defect", "of": {"defect": "interstitial H"}, "method": {"name": "DD-RSH-CAM supercell at one k-point, with the atoms held where r²SCAN+rVV10 left them after a search in PBEsol, and corrected for its size", "program": "VASP 6.6.1, with our DFT code for the band gap and the permittivities, and pydefect 0.10.1 for the correction", "known_error": "Hydrogen's levels were 0.13 eV from measured ones on average in eight semiconductors."}, "notes": ["Charges from +1 to −1 were calculated, in a supercell of 72 atoms whose images lie 13.6 Å apart. There, at one mean-value k-point, away from Γ, VASP relaxed 13 defect structures with PBEsol, and then, with r²SCAN+rVV10, the best at each charge that the defect held. A relaxation stops, often at its first step in the second functional, once it is predicted to gain under 4 meV more in the first or 8 meV in the second, and that gain is counted. One that runs out of steps may have up to 50 meV left. The size correction (after Kumagai and Oba) uses a static permittivity of 13.5 to 14.6 by axis.", "Only its likeliest places were calculated, so a lower one may have been missed. Only the nearest neighbours are listed, so longer bonds may be left out.", "The remaining notes are on the crystal's structure and ground state.", "Without spin–orbit coupling, a narrow gap in r²SCAN+rVV10 of a compound of Sb, Te, Hg or Tl can be too wide as well as too narrow."], "values": {"host_band_gap_eV": 1.49, "stable_charges": [1, -1], "transition_levels": [{"charges": "+1/-1", "above_valence_band_eV": 1.16, "below_conduction_band_eV": 0.33}]}, "structure": {"cell": {"a": 13.426, "b": 9.211, "c": 9.993}, "sites": [["Ba", "4a", 0.1658, 0.1044, 0], ["Ba", "4a", 0.181, 0.0613, 0.4829], ["Ge", "4a", 0.0223, 0.3213, 0.6901], ["Ge", "4a", 0.0634, 0.5246, 0.3563], ["Te", "4a", 0.0044, 0.9545, 0.2382], ["Te", "4a", 0.0551, 0.6774, 0.9483], ["Te", "4a", 0.0811, 0.7013, 0.5549], ["Te", "4a", 0.2116, 0.3766, 0.2624], ["Te", "4a", 0.2151, 0.3441, 0.7178]], "relaxed_in": "r²SCAN+rVV10", "starting_structure": "a calculated one from the Materials Project"}, "ground_state": {"method": "r²SCAN+rVV10", "program": "our DFT code", "energy_above_hull_meV_per_atom": 0, "magnetic_order": "none"}, "notes_on_the_results": {"notes": ["VASP then ran DD-RSH-CAM on three of the defect's structures and on the perfect cell, with the atoms held. Those are the states that were stable in r²SCAN or might become so, and the hybrid hasn't tested any other charge. The valence-band top is the perfect cell's highest level, moved by r²SCAN's step from its k-point to the true top, and the gap of 1.5 eV is DD-RSH-CAM's by our DFT code. These values leave out spin–orbit coupling, which narrows the ground state's gap by 0.04 eV. DD-RSH-CAM's share of exact exchange falls from 100% at short range to 11% at long range, which is the inverse of the crystal's electronic permittivity, and is half way between at 0.4 Å.", "As the Fermi level rises through the gap, the defect's charge goes from +1 to −1. (+1/−1) lies 1.16 eV above the valence-band top and 0.33 eV below the conduction-band bottom. It takes more than one electron at once (negative U), and there the charge 0 lies 0.29 eV higher by a hydrogen-like estimate.", "Counting from the valence-band top, the study from r²SCAN+rVV10's energies, in HSE06's gap of 1.3 eV, has (+1/−1) at 1.07 eV. That puts (+1/−1) 0.28 eV below HSE06's conduction-band bottom.", "At a charge of +1, it has 1 Te at 1.71 Å. At a charge of −1, it has 1 Ge at 1.58 Å."]}, "run_times": {"this_property": ["Our DFT code, r²SCAN DFPT permittivity and Born charges with their ground state (36 atoms, 24 k-points, further k-points of its own for the field's response): 2.8 min on 16 vCPUs (AMD EPYC).", "Our DFT code, RPA@r²SCAN dielectric matrix at one q-point with its ground state (36 atoms, 1 k-point, 5,156 empty bands, 100 eV screening cutoff): 11 min on 16 vCPUs (Intel Xeon).", "Our DFT code, DD-RSH-CAM single point (36 atoms, 4 k-points): 8.2 min on 32 vCPUs (Intel Xeon).", "Our DFT code, DD-RSH-CAM's screened stand-in single point with band energies (36 atoms, 4 k-points, bands at 3 k-points): 14 min on 32 vCPUs (Intel Xeon).", "Our DFT code, r²SCAN single point (36 atoms, 8 k-points): 46 s on 4 vCPUs (AMD EPYC).", "Our DFT code, r²SCAN single point (36 atoms, 36 k-points): 34 s on 16 vCPUs (AMD EPYC).", "Our DFT code, r²SCAN single point with band energies, 4 runs (36 atoms, 8 k-points): from 39 s (bands at 14 k-points) to 1.8 min (bands at 53 k-points) on 16 vCPUs (AMD EPYC), summing to 4.3 min.", "Our DFT code, HSE06 single point with band energies (36 atoms, 4 k-points, bands at 3 k-points): 6.3 min on 32 vCPUs (Intel Xeon).", "Our DFT code, r²SCAN single point with band energies (36 atoms, 24 k-points, bands at 4 k-points): 44 s on 16 vCPUs (Intel Xeon).", "Our DFT code, r²SCAN DFPT Γ-point phonons, permittivity and Born charges with their ground state (36 atoms, 24 k-points, further k-points of its own for the field's response): 23 min on 16 vCPUs (Intel Xeon).", "pydefect, finite-size charge corrections, 15 runs: 2 to 4 s each on 4 vCPUs, summing to 41 s.", "Its runs, timed or not, include those on the perfect crystal, and the semilocal search for the defect's structures."]}}